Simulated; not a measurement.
{"formula": "Hf3GeN", "space_group": "Cmcm", "property": "electric field gradients and quadrupole couplings", "method": {"name": "r²SCAN", "program": "dft", "known_error": "In our tests on 74 crystals, 83 quadrupole couplings of various elements lay typically 10% from the measured ones, and within 25% four times in five, though small ones can be far off."}, "notes": ["The gradients are for atoms at rest. Vzz is the tensor's principal value of largest size. A coupling is the size of eQVzz/h, for the isotope's tabulated quadrupole moment Q (Stone, IAEA, INDC(NDS)-0833, 2021). A site's number counts its element's sites in the structure's order.", "Spin–orbit coupling is left out, which can move the gradients at and beside Hf. In our tests it moved some heavy elements' by next to nothing, and Bi's in Bi₂Se₃ by over half."], "caution": "Some of these results are doubtful; see the notes after them.", "values": {"sites": {"Hf1": {"Vzz_1e21_V_per_m2": 26.9, "asymmetry": 0.46, "isotope": "177Hf", "quadrupole_coupling_size_MHz": 2193, "highest_NQR_line_MHz": 460}, "Hf2": {"Vzz_1e21_V_per_m2": 4.24, "asymmetry": 0.17, "isotope": "177Hf", "quadrupole_coupling_size_MHz": 345, "highest_NQR_line_MHz": 73.7}, "Ge": {"Vzz_1e21_V_per_m2": 1.96, "asymmetry": 0.25, "isotope": "73Ge", "quadrupole_coupling_size_MHz": 9.28, "highest_NQR_line_MHz": 1.54}, "N": {"Vzz_1e21_V_per_m2": -1.51, "asymmetry": 0.91, "Vzz_axis": "towards a neighbouring Hf", "isotope": "14N", "quadrupole_coupling_size_MHz": 0.747, "highest_NQR_line_MHz": 0.731}}}, "structure": {"cell": {"a": 3.436, "b": 11.029, "c": 8.508}, "sites": [["Hf", "4c", 0, 0.0565, 0.25], ["Hf", "8f", 0, 0.3691, 0.0532], ["Ge", "4c", 0, 0.7459, 0.25], ["N", "4a", 0, 0, 0]], "relaxed_in": "r²SCAN", "starting_structure": "a calculated one, made by putting other elements into a structure from the Materials Project or the Crystallography Open Database and relaxing it with the learned potential PET-OMat"}, "ground_state": {"method": "r²SCAN", "program": "dft", "energy_above_hull_meV_per_atom": 0, "magnetic_order": "none"}, "notes_on_the_results": {"notes": ["By Löwdin's projections, N's p orbital along the axis of Vzz holds 1.42 electrons, and the two across it 1.38 each on average. These counts move charge from anions to cations, so they compare only between sites with like neighbours, and to about 0.03 electron. In our tests an imbalance of under 0.2 electron followed the gradient poorly.", "At Hf1, Hf2 and Ge, a coarser mesh of k-points may change the gradient by up to a quarter, or by 0.04 × 10²¹ V/m² where it is small.", "Where the asymmetry is near 1, Vzz's sign and axis say little."]}, "run_times": {"this_property": ["r²SCAN single point with electric field gradients, 2 runs (10 atoms): 18 s (1,176 k-points) and 31 s (2,430 k-points) on 16 vCPUs (AMD EPYC).", "r²SCAN single point (10 atoms, 576 k-points): 44 s on 4 vCPUs (AMD EPYC).", "Together these used 16 vCPU-minutes."]}}